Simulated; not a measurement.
{"formula": "Na3MgIn3Br8", "space_group": "R-3m", "property": "effective masses", "method": {"name": "r²SCAN+rVV10 without spin–orbit coupling or phonons, as the bare bands' conductivity masses, averaged over each edge's carriers at 300 K", "program": "The DFT code and BoltzTraP2 26.3.1", "known_error": "In our tests against HSE06 with spin–orbit coupling, r²SCAN's mean masses were 8% off for the electrons of 12 semiconductors and 13% off for the holes of nine, which were mostly too light."}, "notes": ["A carrier's mass is the harmonic mean over directions.", "The distance to the next band is the least at one k-point, among the states within 0.1 eV of the edge.", "Spin–orbit coupling on its heavy atoms can change the masses markedly.", "Coordinates of k are in the reciprocal axes of the conventional cell.", "The remaining notes are on the crystal's structure and ground state.", "The gap of a halide in r²SCAN+rVV10 is typically 25 to 35% too narrow, by our tests."], "values": {"electron_mass_mₑ": 0.62, "electron_masses_by_direction_mₑ": {"in the ab plane": 0.66, "along c": 0.54}, "electron_density_of_states_mass_mₑ": 0.6, "effective_density_of_conduction_states_at_300_K_per_cm3": 1.2e+19, "conduction_bottom_at": "Γ", "distance_to_the_next_conduction_band_eV": 0.36, "hole_mass_mₑ": 0.77, "hole_masses_by_direction_mₑ": {"in the ab plane": 2.5, "along c": 0.32}, "hole_density_of_states_mass_mₑ": 1.3, "effective_density_of_valence_states_at_300_K_per_cm3": 3.6e+19, "valence_top_at": "zone-boundary point k = (0, 0, 1.5)", "distance_to_the_next_valence_band_eV": 0.27}, "structure": {"cell": {"a": 8.378, "c": 23.089}, "sites": [["Na", "9d", 0.5, 0, 0.5], ["Mg", "3b", 0, 0, 0.5], ["In", "9e", 0.5, 0, 0], ["Br", "6c", 0, 0, 0.238], ["Br", "18h", 0.1538, 0.8462, 0.5667]], "relaxed_in": "r²SCAN+rVV10", "starting_structure": "a calculated one from the Alexandria database"}, "ground_state": {"method": "r²SCAN+rVV10", "program": "dft", "energy_above_hull_meV_per_atom": 51, "magnetic_order": "none"}, "run_times": {"this_property": ["r²SCAN+rVV10 single point with band energies, 6 runs (15 atoms, 25 k-points): from 7 s (bands at 19 k-points) to 2.0 min (bands at 320 k-points) on 16 vCPUs (Intel Xeon), summing to 4.0 min.", "BoltzTraP2, band interpolation and Boltzmann transport (15 atoms, 6 bands, 369 irreducible k-points): 9 s on 4 vCPUs (AMD EPYC).", "Together these used 64 vCPU-minutes."]}}